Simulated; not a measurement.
{"formula": "Li6Y(BO3)3", "space_group": "P2_1/c", "property": "spin–orbit splittings at the band edges", "method": {"name": "r²SCAN with spin–orbit coupling", "program": "dft", "known_error": "In our tests on 11 semiconductors with no atom heavier than tellurium, r²SCAN's split-off energies were typically 5% under the measured ones (in Carrier and Wei, arXiv:cond-mat/0403409), while its gaps are usually too narrow, and its spin splittings have had only one test against measurement (Sakano et al., arXiv:1205.3005)."}, "notes": ["The bands, and so the gap, were made self-consistent with spin–orbit coupling, with no atom moved.", "The crystal has an inversion, which with time reversal keeps every level twofold, so no band's spins are split.", "The remaining notes are on the crystal's structure and ground state.", "The gap in r²SCAN is typically 20 to 30% too narrow, by our tests."], "values": {"r²SCAN_gap_without_the_coupling_eV": 5.42, "r²SCAN_gap_with_the_coupling_eV": 5.42, "valence_top_at": "Γ", "conduction_bottom_at": "Γ", "valence_spin_splitting_meV": 0, "valence_spin_splitting_coefficient_α_eV_Å": 0, "conduction_spin_splitting_meV": 0, "conduction_spin_splitting_coefficient_α_eV_Å": 0}, "structure": {"cell": {"a": 7.163, "b": 16.329, "c": 6.627, "beta": 105.3}, "sites": [["Li", "4e", 0.0461, 0.0299, 0.1705], ["Li", "4e", 0.0604, 0.7047, 0.0466], ["Li", "4e", 0.1935, 0.5345, 0.0558], ["Li", "4e", 0.2148, 0.2057, 0.8659], ["Li", "4e", 0.3635, 0.0527, 0.9175], ["Li", "4e", 0.4291, 0.0035, 0.3238], ["Y", "4e", 0.4196, 0.69, 0.8476], ["B", "4e", 0.0594, 0.615, 0.689], ["B", "4e", 0.2138, 0.1208, 0.4993], ["B", "4e", 0.4151, 0.635, 0.3382], ["O", "4e", 0.0358, 0.0881, 0.4136], ["O", "4e", 0.0771, 0.6981, 0.7283], ["O", "4e", 0.1075, 0.0783, 0.9241], ["O", "4e", 0.2228, 0.5681, 0.771], ["O", "4e", 0.2396, 0.2026, 0.5566], ["O", "4e", 0.3513, 0.6851, 0.1656], ["O", "4e", 0.3804, 0.0739, 0.5392], ["O", "4e", 0.4112, 0.5524, 0.3236], ["O", "4e", 0.493, 0.6734, 0.5286]], "relaxed_in": "r²SCAN", "starting_structure": "a measured one from the Crystallography Open Database"}, "ground_state": {"method": "r²SCAN", "program": "dft", "energy_above_hull_meV_per_atom": 5, "magnetic_order": "none"}, "notes_on_the_results": {"notes": ["Without the coupling, neither edge is a threefold level that lies clear of the other bands, so no split-off energy is given."]}, "run_times": {"this_property": ["r²SCAN+SOC single point with band energies (76 atoms, 16 k-points, with a search for the band edges over many further k-points): 53 s on 16 vCPUs (AMD EPYC)."]}}